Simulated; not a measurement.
{"step": "Ti(N(CH3)2)2(NH)Cl2* → Ti(N(CH3)2)2Cl2* + NH*", "face": "TiN(100)", "about": "Part of a network of reactions for the thermal atomic layer deposition of TiN on itself. The slab was cut from the crystal at rev-vdW-DF2's lattice (a = 4.230 Å), and is 6.4 Å thick, with its lowest 50% of atoms held and N and Ti outermost. In rev-vdW-DF2 it had the lowest surface energy of 6 endings with the film's own formula, of 6 low-index faces that aren't polar, each in its smallest cell. In rev-vdW-DF2's tests of this slab with Cl, CO and an adatom, a finer k-mesh than the energies' moved an energy of adsorption by up to 0.03 eV (1.4%), a wider cell (where the site was the same) by 0.010 eV (0.5%), and more held layers by 0.12 eV (6.2%), where the percentages are of those energies' mean size. Its low work function can bring the program's warning of density in the vacuum, but 7.5 Å more vacuum moved the energies of NH₃, NH₂ and Br by under 0.001 eV (0.1% of their binding). Vibrations are taken on a rigid slab, so by the reduced mass the stretch of a bond to one of its N, other than H's, can be a quarter or more too low.", "method": "Plane-wave PAW DFT in our DFT code. rev-vdW-DF2 made the structures and vibrations, from starts that learned potentials proposed, and r²SCAN+rVV10, optB88-vdW and RPBE are single points on those structures. optB88-vdW is close kin to rev-vdW-DF2, so their agreement shows little, and RPBE has no dispersion, so it binds large fragments too weakly. A star marks what is adsorbed. Each fragment is alone in its cell on a clean face, where a film that grows is crowded and rough. Energies are electronic, with no zero-point energy unless they say so. The slab is Ti60N60, with its lowest 60 atoms held, in a cell of 1.34 nm² by 25 Å, with a dipole correction. Its k-mesh is 2×2 shifted for structures and 2×2 shifted for energies, which are extrapolated from a Gaussian smearing of 0.2 eV. Each energy had a search for lower electronic states. rev-vdW-DF2's also tested for a magnet, and the other methods have spin only where it found one. Wavenumbers are with the slab held still, so by the reduced mass the stretch of a bond to one of its atoms is too low, by up to about half where that atom is much the lighter. Reactants and products are each at their lowest found, and apart, from runs that aren't among those timed here. For a metal complex that any cycle doses, a whole silane, H2, O2, O3 and N2O, that is only among the forms in which it lands from the gas. Atoms count as bonded within 1.22 times the sum of their covalent radii plus 0.1 Å, and hollows of different stacking aren't told apart.", "search": "The learned potential PET-MAD began 18 scans and 40 guesses with the bonds half made, and refined the lowest, which it also tried at 24 other places. Another learned potential climbed from 32 copies of the lowest tops. DFT tried 3 of the lowest paths, and a lower one may exist. Moves between sites and conformers are taken to be faster than the step. One calculator jumped between all these structures, which is the likely cause of any warning on its trajectory's energy.", "known_errors": ["Against 15 barriers of small molecules on Ru, Rh, Ir and NiAl, derived from measurements (three are those of functionals that match molecular beams, one of them RPBE), the mean absolute error was 0.41 eV (46% of the mean size) in rev-vdW-DF2, 0.50 (55%) in r²SCAN+rVV10, 0.35 (39%) in optB88-vdW and 0.16 (18%) in RPBE. On average rev-vdW-DF2 put the 7 from the gas 0.56 eV (77%) too low, the 5 splittings on the surface 0.29 eV (31%) too low and the 3 recombinations 0.28 eV (22%) too high. In rev-vdW-DF2, 29 differences between them of over 0.2 eV (0.87 on average) were 58% off, and 86% had the right sign. So rev-vdW-DF2 missed our pass mark (0.2 eV and 25%, with differences under 50% off and 85% right in sign). RPBE met it. Trends between faces are barely tested. No measured case had a halogen, a precursor or a large ligand, or was on Mo or a silicide.", "In all 26 whole reactions that were checked against tabulated enthalpies (of metal halides, carbonyls and RuO₄), all four methods put the way from the gaseous precursor to the film too far uphill, by a mean 1.6 to 1.9 eV a molecule (47% to 57% of the mean size). Their spread doesn't show this error, and how it's shared among the steps is unknown.", "A random 162 steps were searched again on PET-MAD alone, about three times as hard and from another seed. In rev-vdW-DF2 its top was over 0.1 eV lower (about 14% of a typical barrier) in 24, and that much higher in 11. Only 10 of the lower ones were converged saddles that lead to the products, and those were at most 0.5 eV lower.", "As a test of the program alone, VASP made r²SCAN+rVV10 single points on the same structures for 1099 steps of smaller fragments without spin. Its barriers differed from our DFT code's by a mean 0.004 eV (0.6% of their mean size), and by at most 0.03."], "outcome": "The top is a saddle that was converged on DFT's forces, with a negative curvature along its mode. DFT relaxations from its two sides gave the structures before and after it. Those could stop at 0.05 eV/Å, so either may be a shelf and no true minimum.", "top_above_the_reactants_eV": {"rev-vdW-DF2": 2.18, "r²SCAN+rVV10": 2.31, "optB88-vdW": 2.16, "RPBE": 2.14, "range": "0.17 eV, 8% of their mean size (0.15 eV without RPBE)"}, "reaction_energy_eV": {"rev-vdW-DF2": 0.99, "r²SCAN+rVV10": 1.05, "optB88-vdW": 0.94, "RPBE": 0.89, "range": "0.16 eV, 17% of their mean size (0.11 eV without RPBE)", "signs": "agree"}, "rates": {"about": "By transition-state theory, at kT/h over the highest in free energy of the top and the two sides, with no tunnelling, diffusion or count of equivalent paths. Where two fragments meet, a constant is per site, and is to be multiplied by both coverages. The adsorbate's atoms vibrate harmonically on a rigid slab, with imaginary modes and those under 50 cm⁻¹ raised to that, which understates the entropy of what is loosely bound.", "°C": [200, 300, 400], "forward": {"rev-vdW-DF2_zero_point_change_to_the_top_eV": -0.04, "rev-vdW-DF2_prefactor_over_the_top_at_300_°C_per_s": "8.2e+12", "log10_rate_constant_per_s": {"rev-vdW-DF2": [-9.9, -5.9, -3.1], "r²SCAN+rVV10": [-11.4, -7.1, -4.1], "optB88-vdW": [-9.7, -5.7, -2.9], "RPBE": [-9.6, -5.6, -2.8], "range": [1.8, 1.5, 1.3], "range_without_RPBE": [1.7, 1.4, 1.2]}}, "backward": {"rev-vdW-DF2_zero_point_change_to_the_top_eV": -0.03, "rev-vdW-DF2_prefactor_over_the_top_at_300_°C_per_s": "6.2e+12", "log10_rate_constant_per_s": {"rev-vdW-DF2": [0.4, 2.6, 4.1], "r²SCAN+rVV10": [-0.3, 2.0, 3.6], "optB88-vdW": [0.2, 2.4, 3.9], "RPBE": [-0.3, 2.0, 3.6], "range": [0.7, 0.6, 0.5], "range_without_RPBE": [0.7, 0.6, 0.5]}}}, "in_rev-vdW-DF2": {"apart": {"Ti(N(CH3)2)2(NH)Cl2*": "Ti to 1 N and 4 Ti; N to 1 Ti (×3); Cl to 1 Ti", "Ti(N(CH3)2)2Cl2*": "Ti to 1 N and 4 Ti; N to 1 Ti (×2); Cl to 1 Ti (×2)", "NH*": "N to 1 Ti"}, "along_the_path": {"before": {"eV_against_the_top_on_the_structures_mesh": -2.2, "parting_Ti1–N22_Å": 1.88, "bonded": "Ti to 1 N and 4 Ti; N to 1 Ti (×3); Cl to 1 Ti"}, "top": {"eV_against_the_top_on_the_structures_mesh": 0.0, "parting_Ti1–N22_Å": 3.66, "bonded": "Ti to 1 N and 4 Ti; N to 1 Ti (×2); Cl to 1 Ti; N to 2 Ti"}, "after": {"eV_against_the_top_on_the_structures_mesh": -1.09, "parting_Ti1–N22_Å": 5.02, "bonded": "Ti to 1 N and 4 Ti; N to 1 Ti (×3); Cl to 1 Ti (×2)"}}, "at_the_top": {"bonds_to_the_slab_Å": {"Ti1–N(s)": [2.04], "Ti1–Ti(s)": [2.98, 3.03, 3.07, 3.09], "N6–Ti(s)": [2.16], "N15–Ti(s)": [2.17], "Cl21–Ti(s)": [2.51], "N22–Ti(s)": [1.85, 2.37]}, "own_bonds_Å": {"Ti1–N6": 2.23, "C2–N6": 1.47, "N6–C7": 1.47, "Ti1–N15": 2.2, "C11–N15": 1.47, "N15–C16": 1.48, "Ti1–Cl20": 2.29, "Ti1–Cl21": 2.36}, "bader_charge_e": -1.48, "bader_charges_e": {"Ti1": 1.76, "C2": 0.32, "N6": -1.15, "C7": 0.3, "C11": 0.31, "N15": -1.15, "C16": 0.25, "Cl20": -0.61, "Cl21": -0.63, "N22": -1.2}, "work_function_eV": {"clean": 3.18, "with_it": 4.13}, "d_band_centre_of_the_bonded_atoms_when_clean_eV": 0.79, "largest_move_of_a_slab_atom_Å": 0.38, "wavenumbers_cm-1": "119i 58 77 85 98 132 145 168 187 190 193 205 219 234 243 258 268 281 287 292 304 331 341 343 383 423 427 449 498 506 602 611 899 905 1012 1018 1054 1059 1083 1088 1104 1108 1193 1198 1366 1367 1391 1396 1411 1424 1431 1436 1438 1447 1451 1453 2762 2779 2792 2834 2911 2914 2914 2934 2962 3034 3040 3053 3361", "structure_Å": "Ti1 0.00 0.00 2.17; C2 -0.38 -3.05 2.78; H3 0.67 -3.02 2.48; H4 -0.42 -3.04 3.89; H5 -0.82 -4.02 2.45; N6 -1.13 -1.92 2.22; C7 -2.47 -1.99 2.83; H8 -3.13 -1.22 2.43; H9 -2.92 -2.99 2.65; H10 -2.41 -1.86 3.93; C11 0.36 3.15 2.75; H12 0.95 4.06 2.48; H13 0.33 3.11 3.86; H14 -0.66 3.27 2.38; N15 1.01 1.95 2.20; C16 2.37 1.94 2.76; H17 2.92 1.04 2.46; H18 2.92 2.85 2.43; H19 2.34 1.96 3.87; Cl20 1.06 -0.62 4.09; Cl21 -2.04 1.13 2.48; N22 3.55 -0.77 1.71; H23 3.55 -1.50 2.43; Ti(s) -1.11 -1.88 0.06; Ti(s) 1.91 -1.13 0.05; Ti(s) -1.91 1.06 -0.02; Ti(s) 1.04 1.81 0.04; N(s) -0.01 -0.05 0.13; Ti(s) 4.60 -0.45 0.22"}}, "notes": ["Whatever has over nine atoms other than H is in a wider cell than the rest. Each energy is taken against its own cell's clean slab."], "run_times": ["a search for a fragment's poses with the learned potential PET-MAD (143 atoms): 1,881 s on 16 vCPUs (Intel Xeon).", "a search for a step's saddles with the learned potential PET-MAD (143 atoms): 1,856 s on 16 vCPUs (AMD EPYC).", "rev-vdW-DF2 search for a saddle and its ends in our DFT code, with the learned potential PET-MAD choosing the steps (143 atoms): 1,395 s on 16 vCPUs (Intel Xeon).", "rev-vdW-DF2 relaxation of a slab in our DFT code (120 atoms): 53 s on 16 vCPUs (AMD EPYC).", "rev-vdW-DF2 single point on a slab in our DFT code, with a search for lower electronic states, 3 runs (120 to 143 atoms): 85 to 949 s each on 16 vCPUs (AMD EPYC, Intel Xeon).", "r²SCAN+rVV10 single point on a slab in our DFT code, with a search for lower electronic states, 2 runs (120 to 143 atoms): 254 to 297 s each on 16 vCPUs (AMD EPYC, Intel Xeon).", "optB88-vdW single point on a slab in our DFT code, with a search for lower electronic states, 2 runs (120 to 143 atoms): 58 to 63 s each on 16 vCPUs (AMD EPYC).", "RPBE single point on a slab in our DFT code, with a search for lower electronic states, 2 runs (120 to 143 atoms): 45 to 130 s each on 16 vCPUs (Intel Xeon).", "searches for saddles and their ends with a learned potential, and not DFT (143 atoms): 19 s on one shared H100.", "rev-vdW-DF2 force constants of an adsorbate by finite differences in our DFT code, 4 runs (143 atoms): 758 to 1,693 s each on 16 vCPUs (AMD EPYC, Intel Xeon)."]}